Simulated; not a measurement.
{"formula": "SrFe2As2", "space_group": "I4/mmm", "property": "the optical frequencies, with the atoms that move in each", "method": {"name": "lattice dynamics at Γ, starting from the crystal as relaxed in revPBE", "program": "our DFT code", "run_in": "revPBE", "as_run": ["Our DFT code calculated the vibrations at Γ by perturbation theory in revPBE, for the relaxed crystal, in its magnetic order and averaged over that order's domains."], "in_general": "The harmonic frequencies at the zone centre of the primitive cell are calculated in the ground state's own method and magnetic order, for a metal or an insulator. They leave out the longitudinal shift, anharmonicity and the rest of the zone, so they can't show that a crystal is stable. Against 15 or more crystals' measurements, r²SCAN's and HSE06's highest frequency was typically 2 or 3% off, more if soft. Our DFT code gives the force constants, or VASP the forces on displaced atoms, from which our own scripts take them. The scripts impose the crystal's symmetry and the acoustic sum rule, and find the modes."}, "notes": ["Our DFT code calculated the vibrations at Γ by perturbation theory in revPBE, for the relaxed crystal, in its magnetic order and averaged over that order's domains."], "structure": {"cell": {"a": 3.989, "c": 12.345}, "sites": [["Sr", "2a", 0, 0, 0], ["Fe", "4d", 0, 0.5, 0.25], ["As", "4e", 0, 0, 0.3585]], "relaxed_in": "revPBE", "starting_structure": "a measured one from the Crystallography Open Database"}, "values": {"lowest_optical_vibration_at_Γ_in_cm⁻¹": 99, "highest_vibration_at_Γ_without_the_longitudinal_shift_in_cm⁻¹": 263}, "notes_on_the_results": {"notes": ["Optical vibrations at Γ in cm⁻¹, each with the element that has the largest share of its kinetic energy: 99 (×2, 75% Sr), 101 (75% Sr), 110 (×2, 70% As), 174 (100% As), 209 (100% Fe), 248 (×2, 54% Fe), 253 (59% Fe), 263 (×2, 70% Fe).", "Each element's frequency in cm⁻¹, if one of its atoms moved in every primitive cell, all in step, with the other atoms held, as a root mean square over sites and directions: Sr 87, Fe 206 and As 171. That leaves out the forces between an atom and its own copies, the nearest 4.0 Å away, so an atom that moved alone could be far faster. The root mean square of all the frequencies at Γ, with the three acoustic ones as zero, is 174 cm⁻¹."]}, "run_times": {"this_calculation": ["Our DFT code, revPBE DFPT Γ-point phonons with their ground state (10 atoms, 504 k-points, spin-polarised): 24 min on 16 vCPUs (AMD EPYC)."]}}